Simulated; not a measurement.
{"formula": "TlAgThSe3", "space_group": "Cmcm", "property": "spin–orbit splittings at the band edges", "method": {"name": "r²SCAN with spin–orbit coupling", "program": "dft", "known_error": "In our tests on 11 semiconductors with no atom heavier than tellurium, r²SCAN's split-off energies were typically 5% under the measured ones (in Carrier and Wei, arXiv:cond-mat/0403409), while its gaps are usually too narrow, and its spin splittings have had only one test against measurement (Sakano et al., arXiv:1205.3005)."}, "notes": ["The bands, and so the gap, were made self-consistent with spin–orbit coupling, with no atom moved.", "The crystal has an inversion, which with time reversal keeps every level twofold, so no band's spins are split.", "Coordinates of k are in the reciprocal axes of the conventional cell.", "The remaining notes are on the crystal's structure and ground state.", "r²SCAN+rVV10 puts Cu's and Ag's filled d levels too high, so such a compound's gap is typically 0.6 to 1.1 eV too narrow, and can close."], "structure": {"cell": {"a": 4.292, "b": 14.073, "c": 11.041}, "sites": [["Tl", "4c", 0, 0.2525, 0.25], ["Ag", "4c", 0, 0.5437, 0.25], ["Th", "4a", 0, 0, 0], ["Se", "4c", 0, 0.9278, 0.25], ["Se", "8f", 0, 0.3631, 0.5455]], "relaxed_in": "r²SCAN+rVV10", "starting_structure": "a calculated one from the Alexandria database"}, "values": {"r²SCAN_gap_without_the_coupling_eV": 2.05, "r²SCAN_gap_with_the_coupling_eV": 1.93, "valence_top_at": "Γ", "conduction_bottom_at": "near k = (0.36, 1, 0.5)", "valence_spin_splitting_meV": 0, "valence_spin_splitting_coefficient_α_eV_Å": 0, "conduction_spin_splitting_meV": 0, "conduction_spin_splitting_coefficient_α_eV_Å": 0}, "ground_state": {"method": "r²SCAN+rVV10", "program": "dft", "energy_above_hull_meV_per_atom": 0, "magnetic_order": "none"}, "notes_on_the_results": {"notes": ["Without the coupling, neither edge is a threefold level that lies clear of the other bands, so no split-off energy is given."]}, "run_times": {"this_property": ["r²SCAN single point, 2 runs (12 atoms): 8 s (24 k-points) and 20 s (108 k-points) on 4 vCPUs (Intel Xeon).", "r²SCAN single point with band energies, 2 runs (12 atoms, 24 k-points): 21 s (bands at 16 k-points) and 27 s (bands at 53 k-points) on 4 vCPUs (Intel Xeon).", "r²SCAN+SOC single point with band energies (12 atoms, 24 k-points, with a search for the band edges over many further k-points): 18 s on 16 vCPUs (Intel Xeon).", "Together these used 9.9 vCPU-minutes."]}}